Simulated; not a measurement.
{"formula": "CaAg2S2", "space_group": "P-3m1", "property": "Seebeck coefficient against doping and temperature", "of": {"carriers": "holes"}, "method": {"name": "Boltzmann equation at a constant relaxation time, on r²SCAN's bands with spin–orbit coupling", "program": "The DFT code and BoltzTraP2 26.3.1", "known_error": "In our only tests with gaps over 1 eV in r²SCAN, on three oxides and TiCoSb, whose gaps reach 2.2 eV, it fell short of all 14 measured coefficients, typically by a third."}, "notes": ["BoltzTraP2 interpolated the bands from 123 k-points that symmetry leaves distinct, and misses further points near the edges by about 2 meV.", "Each mass is that of one parabolic band with as many holes and the same conductivity or Seebeck coefficient.", "The values without an axis are for grains of all orientations side by side.", "While one sign of carrier conducts, the coefficient depends on how the relaxation time changes with energy, and not on its length. The second set of values has scattering in proportion to the density of states, which in doped crystals missed measurements by more, nearly always falling short, and sometimes had the wrong sign.", "Doping only moves the Fermi level in the static crystal's bands, which is crude at 10²¹ per cm³. Phonon drag and polarons are left out, and whether the crystal can be so doped or so heated isn't calculated.", "The remaining notes are on the crystal's structure and ground state.", "r²SCAN puts Cu's and Ag's filled d levels too high, so such a compound's gap is typically 0.6 to 1.1 eV too narrow, and can close."], "caution": "Some of these results are doubtful; see the notes after them.", "structure": {"cell": {"a": 4.175, "c": 6.862}, "sites": [["Ag", "2d", "1/3", "2/3", 0.3811], ["Ca", "1a", 0, 0, 0], ["S", "2d", "1/3", "2/3", 0.7755]], "relaxed_in": "r²SCAN", "starting_structure": "a calculated one, made by putting other elements into a structure from the Materials Project or the Crystallography Open Database and relaxing it with the learned potential PET-OMat"}, "values": {"net_doping_per_cm3": [1e+18, 1e+19, 1e+20, 1e+21], "seebeck_coefficient_microvolt_per_K": {"300 K": [625, 427, 234, 80], "600 K": [716, 518, 322, 144], "900 K": [761, 572, 375, 188]}, "seebeck_coefficient_with_scattering_by_density_of_states_microvolt_per_K": {"300 K": [585, 388, 197, 52], "600 K": [673, 474, 279, 104], "900 K": [377, 519, 326, 140]}, "seebeck_coefficient_by_axis_microvolt_per_K": {"a": {"300 K": [632, 434, 242, 89], "600 K": [728, 530, 334, 154], "900 K": [771, 583, 386, 196]}, "c": {"300 K": [618, 420, 226, 69], "600 K": [702, 504, 308, 130], "900 K": [747, 558, 361, 176]}}, "conductivity_over_relaxation_time_1e18_per_ohm_m_s": {"300 K": [0.027, 0.27, 2.6, 22], "600 K": [0.023, 0.23, 2.3, 21], "900 K": [0.021, 0.21, 2.1, 20]}, "conductivity_over_relaxation_time_by_axis_1e18_per_ohm_m_s": {"a": {"300 K": [0.021, 0.21, 2.0, 18], "600 K": [0.019, 0.19, 1.9, 18], "900 K": [0.018, 0.18, 1.8, 18]}, "c": {"300 K": [0.041, 0.4, 3.9, 29], "600 K": [0.032, 0.32, 3.1, 26], "900 K": [0.027, 0.27, 2.6, 24]}}, "undoped_seebeck_coefficient_microvolt_per_K": {"900 K": -444}, "undoped_seebeck_coefficient_with_scattering_by_density_of_states_microvolt_per_K": {"900 K": -672}, "undoped_seebeck_coefficient_by_axis_microvolt_per_K": {"a": {"900 K": -448}, "c": {"900 K": -438}}, "undoped_conductivity_over_relaxation_time_1e18_per_ohm_m_s": {"900 K": 0.0042}, "undoped_conductivity_over_relaxation_time_by_axis_1e18_per_ohm_m_s": {"a": {"900 K": 0.0037}, "c": {"900 K": 0.0051}}, "undoped_carriers_of_each_sign_per_cm3": {"900 K": 3.2e+16}, "fermi_level_below_the_valence_band_top_eV": {"300 K": [-0.13, -0.07, -0.01, 0.11], "600 K": [-0.31, -0.19, -0.07, 0.09], "900 K": [-0.52, -0.34, -0.16, 0.05]}, "conductivity_mass_in_electron_masses": {"300 K": [1.0, 1.0, 1.1, 1.3], "600 K": [1.2, 1.2, 1.2, 1.3], "900 K": [1.3, 1.3, 1.4, 1.4]}, "seebeck_mass_in_electron_masses": {"300 K": [2.8, 2.8, 2.8, 2.8], "600 K": [2.8, 2.8, 2.8, 2.9], "900 K": [2.8, 2.9, 2.9, 2.9]}, "highest_power_factor_over_relaxation_time_1e10_W_per_m_K2_s": {"300 K": 17, "600 K": 44, "900 K": 70}, "doping_at_that_power_factor_per_cm3": {"300 K": 3e+20, "600 K": 1e+21, "900 K": 1e+21}, "seebeck_coefficient_at_that_power_factor_microvolt_per_K": {"300 K": 150, "600 K": 144, "900 K": 188}, "gap_of_these_bands_eV": 1.26}, "ground_state": {"method": "r²SCAN", "program": "dft", "energy_above_hull_meV_per_atom": 21, "magnetic_order": "none"}, "notes_on_the_results": {"notes": ["The bands have a gap of 1.26 eV, against a gap of 1.28 eV without spin–orbit coupling.", "Within 0.3 eV of their top, the valence bands have maxima at a point near k = (0.08, 0.07, 0) (one valley), at Γ (one valley, shared by 2 bands, 0.01 eV lower) and at a point near k = (0.04, 0, 0) (one valley, 0.14 eV lower). Here k is in the reciprocal axes of the conventional cell. Valleys with a barrier of under 15 meV between them count as one.", "At 900 K and light doping, the undoped crystal's own electrons and holes shrink the second set's values, which then hang on the gap.", "The undoped values hang on the gap, and the coefficient above all on the assumption that electrons and holes have the same relaxation time. At 900 K they hold only for a perfect crystal, since a real one's defects can outnumber so few carriers. At 300 and 600 K the gap is too wide for the sums to give them.", "The highest power factor is sought among the dopings of 10¹⁷ to 10²¹ per cm³ that give the coefficient the carriers' own sign, and leave the Fermi level within 0.5 eV of the gap. At 600 and 900 K it is still rising at one of those limits."]}, "run_times": {"this_property": ["r²SCAN+SOC single point with band energies, 2 runs (5 atoms, 144 k-points): 8 s (bands at 56 k-points) and 11 s (bands at 73 k-points) on 16 vCPUs (Intel Xeon).", "r²SCAN+SOC single point with band energies (5 atoms, 144 k-points, bands at 18 k-points): 19 s on 4 vCPUs (Intel Xeon).", "BoltzTraP2, band interpolation and Boltzmann transport (5 atoms, 6 bands, 123 irreducible k-points): 5 s on 4 vCPUs (Intel Xeon).", "BoltzTraP2, band interpolation and search for valleys (5 atoms, 6 bands, 123 irreducible k-points): 3 s on 4 vCPUs (Intel Xeon).", "Together these used 6.9 vCPU-minutes."]}}